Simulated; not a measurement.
{"formula": "LiEu2Al(CN2)4", "space_group": "C2/c", "property": "Mössbauer parameters", "of": {"nucleus": "151Eu"}, "method": {"name": "r²SCAN", "program": "dft", "known_error": "In our tests its isomer shifts missed 26 measured ones by 1.3 mm/s on average, of a range of 14."}, "notes": ["The parameters are for atoms at rest. Velocities are for the γ ray of 21.54 keV. The coupling is eQVzz, for the ground level's tabulated quadrupole moment Q of +903 mb (Stone, IAEA, INDC(NDS)-0833, 2021). A site's number counts its element's sites in the structure's order.", "The isomer shift is against EuF₃, from the density at the nucleus by a straight line that is fitted to the measured shifts of 26 sites. It spreads the shifts of Eu(II) about half as widely again as they are measured. For Eu(III) it has held only in oxides and a fluoride. Beside Cl and Br, r²SCAN left that ion partly divalent, and its shift 4 mm/s too low. We haven't compared this nucleus's calculated couplings with measured ones.", "Spin–orbit coupling is left out, which can move the gradients at and beside Eu. In our tests it moved some heavy elements' by next to nothing, and Bi's in Bi₂Se₃ by over half.", "The gradients are those of the magnetic state, whose order, uneven filling of the orbitals or slight distortion can give a site a gradient or an asymmetry that the structure's symmetry forbids.", "Where the asymmetry is near 1, the signs and Vzz's axis say little.", "The remaining notes are on the crystal's structure and ground state.", "r²SCAN can make the volume of a compound of divalent Eu 5% too small.", "r²SCAN puts europium's filled 4f states too high, so the real gap may be much wider than r²SCAN's.", "r²SCAN can choose the wrong magnetic order, or give one to a crystal that really has none."], "caution": "The crystal's structure or ground state is in some doubt; see the notes after the results.", "structure": {"cell": {"a": 7.188, "b": 19.816, "c": 7.189, "beta": 119.97}, "sites": [["Li", "4e", 0, 0.1304, 0.25], ["Eu", "4e", 0, 0.6272, 0.25], ["Eu", "4e", 0, 0.8728, 0.25], ["Al", "4e", 0, 0.3676, 0.25], ["C", "8f", 0.1261, 0.2511, 0.1239], ["C", "8f", 0.2348, 0.4787, 0.4833], ["N", "8f", 0.1208, 0.3139, 0.1285], ["N", "8f", 0.1345, 0.1904, 0.1162], ["N", "8f", 0.2211, 0.4156, 0.4704], ["N", "8f", 0.2471, 0.0389, 0.9993]], "relaxed_in": "r²SCAN", "starting_structure": "a calculated one from the Open Quantum Materials Database"}, "values": {"sites": {"Eu1": {"isomer_shift_mm_per_s": -12.8, "quadrupole_coupling_mm_per_s": -19.63, "Vzz_1e21_V_per_m2": -15.6, "asymmetry": 0.63, "Vzz_axis": "at 44° to its shortest bond (to N)"}, "Eu2": {"isomer_shift_mm_per_s": -12.7, "quadrupole_coupling_mm_per_s": -18.99, "Vzz_1e21_V_per_m2": -15.1, "asymmetry": 0.81, "Vzz_axis": "at 44° to its shortest bond (to N)"}}, "mean_isomer_shift_mm_per_s": -12.8}, "ground_state": {"method": "r²SCAN", "program": "dft", "energy_above_hull_meV_per_atom": 7, "magnetic_order": "ferromagnetic", "kind_of_order_is_decided_in_this_method": false}, "notes_on_the_results": {"notes": ["No hyperfine field is given, since in our tests at Eu and Gd its contact part was 3 to 8 times the whole measured field.", "The remaining notes are on the crystal's structure and ground state.", "The magnetic order is undecided, since the lowest states are too close to rank with confidence.", "The gap depends on the order: in r²SCAN and on the same k-points, another state, with opposed spins and no net moment, has a gap that is 0.09 eV wider."]}, "run_times": {"this_property": ["r²SCAN single point with electric field gradients (32 atoms, 96 k-points, spin-polarised): 84 s on 16 vCPUs (Intel Xeon)."]}}